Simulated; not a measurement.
{"formula": "BaHgS2", "space_group": "Pmc2_1", "property": "a U for most anions' p and metals' d shells, and the gap", "method": {"name": "ACBN0, starting from the crystal as relaxed in r²SCAN+rVV10", "program": "Octopus 16.4; Quantum ESPRESSO 7.5", "run_in": "PBEsol+U by ACBN0", "as_run": ["Octopus calculated a U, less its J, for each shell below, from its own orbitals and occupations by ACBN0, self-consistently in PBEsol, without spin or spin–orbit coupling and with no atom moved."], "by_quantity": ["band gap: PBEsol with ACBN0's U's"], "in_general": "ACBN0 gives most anions' p shells and most metals' filled or filling d shells a U, from their Hartree–Fock energy, self-consistently in PBEsol without spin–orbit coupling. Its orbitals aren't orthogonalised, which can change gaps by 1 eV. A magnet starts from its ground state's order, and its orbitals' states aren't searched. On 67 crystals, four magnetic, our tests missed measured gaps by 0.5 eV on average, and by up to 2.4. Octopus calculates the U's and the bands, and Quantum ESPRESSO checks the gap with the same U's. Our own scripts read the gaps from them."}, "notes": ["Octopus calculated a U, less its J, for each shell below, from its own orbitals and occupations by ACBN0, self-consistently in PBEsol, without spin or spin–orbit coupling and with no atom moved.", "The band edges were sought on the k-mesh, and at the ground state's own edges and nearest valleys."], "structure": {"cell": {"a": 4.218, "b": 14.363, "c": 7.337}, "sites": [["Ba", "2a", 0, 0.1015, 0], ["Ba", "2a", 0, 0.3911, 0.3221], ["Hg", "2b", 0.5, 0.142, 0.5035], ["Hg", "2b", 0.5, 0.3523, 0.8395], ["S", "2a", 0, 0.2234, 0.6155], ["S", "2b", 0.5, 0.0159, 0.2745], ["S", "2b", 0.5, 0.262, 0.1067], ["S", "2b", 0.5, 0.4688, 0.6142]], "relaxed_in": "r²SCAN+rVV10", "starting_structure": "a measured one from the Crystallography Open Database"}, "values": {"band_gap_by_ACBN0_in_eV": 1.81, "mean_U_of_the_most_electronegative_anion's_p_shell_by_ACBN0_in_eV": 3.8}, "notes_on_the_results": {"notes": ["Hubbard U: Hg1 5d 6.75, Hg2 5d 7.24, S1 3p 3.73, S2 3p 3.65, S3 3p 3.92 and S4 3p 3.92 eV. No other shell gets one. A state counts towards a U by its share on that shell, so the U is smaller, often by half, where the shell's band mixes with another.", "Band gap: those U's give 1.81 eV (Quantum ESPRESSO, which checks it, gives 1.80 eV). It is indirect, and the least direct one is 1.86 eV. In plain PBEsol, on the same structure, the gap is 1.14 eV."]}, "run_times": {"this_calculation": ["Octopus, PBEsol ACBN0 self-consistent DFT+U ground state with a second run without U (16 atoms, 16 k-points, 26×44×86 real-space grid): 28 min on 16 vCPUs (Intel Xeon)."]}}